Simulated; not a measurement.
{"formula": "LiGdP4O12", "space_group": "C2/c", "property": "electronic permittivity and Born charges", "method": {"name": "HSE06 perturbation theory, with the ions held, on the structure from r²SCAN, in its magnetic order", "program": "dft", "known_error": "In our tests of HSE06 on 15 magnetic insulators, beside four in which it gave no value or didn't finish, the electronic permittivity was typically 6% from the measured one, and no crystal's mean error was much over 10%, except in two compounds of Eu, whose values were 20 and 51% too high."}, "notes": ["The indices and the reflectance, at normal incidence, hold well below the gap and above the vibrations, and the polarisability is by Clausius and Mossotti's relation. A single permittivity is a mean over directions, and the single index and the reflectance follow from the mean electronic permittivity. The principal indices are listed lowest first, and the birefringence is their spread.", "Tensors have x along a and y in the plane of a and b, and a Born tensor is that of the atom at its site's listed position, with a row for each direction of the field. An element's sites are numbered in the structure's order.", "The structure's stability wasn't tested in HSE06.", "The remaining notes are on the crystal's structure and ground state.", "The gap in r²SCAN is typically 20 to 30% too narrow, by our tests.", "r²SCAN can choose the wrong magnetic order, or give one to a crystal that really has none."], "caution": "The crystal's structure or ground state is in some doubt; see the notes after the results.", "values": {"electronic_permittivity": 2.56, "refractive_index": 1.6, "principal_refractive_indices": [1.592, 1.6, 1.608], "birefringence": 0.016, "reflectance_below_the_gap": 0.053, "electronic_polarisability_Å3_per_formula_unit": 18.3, "electronic_permittivity_tensor": [[2.57, 0, 0.02], [0, 2.56, 0], [0.02, 0, 2.55]], "born_charges_e": [{"site": "Li", "mean": 1.1, "tensor": [[1.14, 0, -0.09], [0, 1.09, 0], [-0.11, 0, 1.08]]}, {"site": "Gd", "mean": 4.09, "tensor": [[3.98, 0, -0.4], [0, 3.89, 0], [-0.24, 0, 4.4]]}, {"site": "P1", "mean": 3.64, "tensor": [[3.77, -0.28, 0.1], [0.37, 3.76, -0.13], [0.74, 0.3, 3.38]]}, {"site": "P2", "mean": 3.69, "tensor": [[3.71, 0.07, 0.68], [-0.21, 3.85, 0.27], [-0.1, 0.24, 3.52]]}, {"site": "O1", "mean": -1.58, "tensor": [[-1.1, 0, -0.12], [-0.04, -1.44, -0.29], [-0.13, -0.43, -2.2]]}, {"site": "O2", "mean": -1.65, "tensor": [[-2.2, 0.49, 0.19], [0.61, -1.7, -0.14], [0.27, -0.11, -1.04]]}, {"site": "O3", "mean": -1.61, "tensor": [[-2.02, 0.65, 0.33], [0.57, -1.7, -0.35], [0.17, -0.3, -1.12]]}, {"site": "O4", "mean": -1.58, "tensor": [[-1.1, -0.06, 0.02], [-0.04, -1.13, -0.11], [0.19, -0.09, -2.51]]}, {"site": "O5", "mean": -1.72, "tensor": [[-1.01, 0.14, 0.06], [0.26, -3.02, -0.44], [0.05, -0.3, -1.13]]}, {"site": "O6", "mean": -1.78, "tensor": [[-2.61, -0.38, -1.0], [-0.62, -1.11, -0.44], [-1.01, -0.34, -1.63]]}]}, "structure": {"cell": {"a": 16.359, "b": 7.04, "c": 9.668, "beta": 126.28}, "sites": [["Li", "4e", 0, 0.2048, 0.25], ["Gd", "4e", 0, 0.7018, 0.25], ["P", "8f", 0.1377, 0.0549, 0.614], ["P", "8f", 0.1471, 0.3464, 0.1973], ["O", "8f", 0.0649, 0.0049, 0.4277], ["O", "8f", 0.0716, 0.41, 0.2269], ["O", "8f", 0.1136, 0.2187, 0.6815], ["O", "8f", 0.1289, 0.3846, 0.03], ["O", "8f", 0.1579, 0.1219, 0.233], ["O", "8f", 0.2445, 0.082, 0.6456]], "relaxed_in": "r²SCAN", "starting_structure": "a calculated one from the Materials Project"}, "ground_state": {"method": "r²SCAN", "program": "dft", "energy_above_hull_meV_per_atom": 0, "magnetic_order": "ferromagnetic", "kind_of_order_is_decided_in_this_method": false}, "notes_on_the_results": {"notes": ["The remaining notes are on the crystal's structure and ground state.", "The magnetic order is undecided, since the lowest states are too close to rank with confidence."]}, "run_times": {"this_property": ["HSE06 single point (36 atoms, 8 k-points, spin-polarised): 33 s on 16 vCPUs (AMD EPYC).", "HSE06 DFPT permittivity and Born charges with their ground state (36 atoms, 8 k-points, further k-points of its own for the field's response, spin-polarised): 3.9 min on 32 vCPUs (AMD EPYC).", "Together these used 2.2 vCPU-hours."]}}